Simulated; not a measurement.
{"formula": "Ce2O2S", "space_group": "P-3m1", "property": "lattice thermal conductivity", "of": {"temperature_K": 600}, "method": {"name": "the phonons' Boltzmann equation with three-phonon, four-phonon and isotope scattering but none by spins, and wave-like tunnelling between branches, on forces from r²SCAN", "program": "The DFT code, phono3py 4.13 and FourPhonon 1.3, with our own scripts for the force constants", "known_error": "Our test against measurement left out runs that failed such a check."}, "notes": ["The crystal is taken as perfectly ordered, and any mixing of its elements on one kind of site, as in a solid solution, would usually lower the conductivity, and greatly if their masses differ widely.", "Wavevectors q are in the reciprocal axes of the conventional cell.", "The remaining notes are on the crystal's structure and ground state.", "r²SCAN leaves the 4f electron of trivalent Ce at the Fermi level, which can make an insulator a metal. A partly filled 4f shell has several states in r²SCAN, and a calculation can end in one that is up to 0.1 eV per atom above the lowest.", "Beside the open 4f shell of trivalent Ce, Eu or Yb, the gap in r²SCAN usually opens at the 4f levels, and was 4 to 8 times too narrow in our tests on five oxides.", "r²SCAN can choose the wrong magnetic order, or give one to a crystal that really has none."], "caution": "Some of these results are doubtful; see the notes after them.", "values": {"conductivity_W_per_m_K": null}, "structure": {"cell": {"a": 3.989, "c": 6.896}, "sites": [["Ce", "2d", "1/3", "2/3", 0.2811], ["O", "2d", "1/3", "2/3", 0.6284], ["S", "1a", 0, 0, 0]], "relaxed_in": "r²SCAN", "starting_structure": "a calculated one from the Materials Project"}, "ground_state": {"method": "r²SCAN", "program": "dft", "energy_above_hull_meV_per_atom": 0, "magnetic_order": "ferromagnetic", "kind_of_order_is_decided_in_this_method": false}, "notes_on_the_results": {"notes": ["The conductivity isn't settled, since the fitted force constants miss the cubic forces by 28.0%, where the limit is 25%. That is a failure of the fit, which in a magnet or a metal can come of the electrons changing their state as the atoms move.", "The solution itself came to 3.60 W/(m K), as a mean over directions. That and the figures below may be far off, and count as no values. The force constants were fitted to the forces in 68 randomly displaced supercells, without the long-range forces of Born charges, for which the crystal's gap in r²SCAN is too narrow.", "By direction, the solution came to 3.76 W/(m K) in the plane of a and b, and 3.27 along c.", "The forces are those of the ferromagnetic state that was calculated, at 0 K. Its spins then have less symmetry than the crystal, so the fit averages the force constants over their domains, and misses the harmonic forces by 4.2%. Heat that the spins carry is left out, and so is their scattering of phonons. That scattering would lower the lattice's part, above all where the spins are disordered. In our test at 300 K, MnF₂, MnO and MnTe, and NiO and Fe₂O₃ with a U, came out at 0.7 to 1.4 times their measured conductivities, but Cr₂O₃ at 3.4 times.", "The heat capacity is 2.12 MJ/(m³ K). In displacements as large as classical thermal motion's, the cubic forces are 23% of the harmonic ones. The strongest bonds set that figure, which says little of a loosely held atom. Over all the modes, most of which carry little heat, the phonons' widths are on average 4.7% of their frequencies. Four-phonon collisions make 7% of the scattering of those that carry the heat.", "Half of the heat is carried by phonons below 60 cm⁻¹, and nine tenths below 135, in a spectrum that reaches 426. Half is carried by free paths of over 22 nm, in modes that hold 1.2% of the heat capacity. Half is carried by phonons that are faster than 2.7 km/s, and half by those that live longer than 7.7 ps. These medians follow whichever modes still carry the heat, so more scattering can raise them.", "By frequency, in steps of 20 cm⁻¹ from zero, the shares of the heat are 4, 24, 22, 19, 12, 6, 3, 3 and 2%, with 5% above 180. By branch, counted from the lowest at each wavevector, the first 6 carry 32, 25, 27, 4, 5 and 2%, and the other 9 together 4%.", "These are the 8 modes with the largest shares of the heat on this mesh of 2,601 wavevectors, each with its number of equivalent wavevectors, its frequency, speed and lifetime, and their joint share: branch 3 at q = (1/17, 0, 0), ×6, 29 cm⁻¹, 5.1 km/s, 31 ps, 4.3%; branch 3 at q = (0, 0, 1/9), ×2, 28 cm⁻¹, 5.1 km/s, 78 ps, 3.7%; branch 3 at q = (1/17, 0, 1/9), ×6, 41 cm⁻¹, 5.1 km/s, 25 ps, 3.0%; branch 2 at q = (0, 1/17, 1/9), ×6, 23 cm⁻¹, 2.9 km/s, 77 ps, 2.9%; branch 1 at q = (1/17, 0, 0), ×6, 16 cm⁻¹, 2.8 km/s, 53 ps, 2.2%; branch 1 at q = (0, 1/17, 1/9), ×6, 23 cm⁻¹, 2.9 km/s, 48 ps, 1.8%; branch 3 at q = (0, 1/17, 1/9), ×6, 42 cm⁻¹, 5.1 km/s, 14 ps, 1.7%; branch 1 at q = (1/17, 0, 1/9), ×6, 22 cm⁻¹, 2.8 km/s, 38 ps, 1.4%. The modes nearest Γ also stand for the longer waves that the mesh misses, so their shares, and those of the lowest frequencies, depend on the mesh.", "It would be 7% higher without four-phonon scattering, the same with one isotope of each element, and 1% lower by relaxation times, which treat every collision as resisting the flow. Tunnelling between modes gives 5% of it, or 0.17 W/(m K), which is left out of the shares of the heat above. Our own correction for the longest sound waves, which phono3py's mesh samples poorly, gives 10% of the conductivity. In grains of 100 nm, whose walls scatter every phonon, it is 2.64 W/(m K), or 73% as much. That includes 0.17 W/(m K) of tunnelling, which was calculated again with the walls' scattering added to the modes' widths. Of the heat in those grains, tunnelling aside, half is carried below 73 cm⁻¹ and nine tenths below 157, and the lowest three branches carry 79%. With tunnelling, the conductivity within such a grain is 2.91 W/(m K) along a, 2.91 along b and 2.11 along c. Tunnelling isn't calculated again for the mean values without four-phonon scattering and with one isotope of each element, but is held at 0.17 W/(m K).", "By the fitted force constants, the lowest optical mode at Γ is 102 cm⁻¹, moving the atoms mostly perpendicular to c, with 99% of its kinetic energy on Ce; and the lowest mode of the waves that double the cell, at A, is 61 cm⁻¹, moving the atoms mostly perpendicular to c, with 93% of its kinetic energy on Ce. A mode can be low because its atoms are heavy, so these shares needn't show which atom is held most loosely.", "At 600 K its phonons are strongly damped. Heat then also shifts their frequencies, which is left out, and can change the value by a third or more.", "Its harmonic spectrum, by frozen waves, isn't settled, since shifts of the atoms by about 0.003 Å changed the energy or the moments by more than harmonic forces allow. So its stability isn't known, and the same may have spoilt the numbers here.", "The remaining notes are on the crystal's structure and ground state.", "The magnetic order is undecided, since no other order was obtained on this structure.", "The gap depends on the order: in r²SCAN and on the same k-points, another state, with opposed spins and no net moment, has a gap that is 0.20 eV wider.", "A distortion to a lower symmetry shifts atoms by up to 0.01 Å, which is averaged out in the structure that is given."]}, "run_times": {"this_property": ["Drawing of randomly displaced supercells: 1 s on 4 vCPUs (AMD EPYC).", "r²SCAN single point, 72 runs (spin-polarised): from 1.8 min (30 atoms, 3×3×3 k-mesh) to 11 min (50 atoms, 4×4×4 k-mesh) on 16 vCPUs (AMD EPYC), summing to 5.4 h.", "phono3py and FourPhonon, phonon Boltzmann transport with three-phonon scattering and randomly sampled four-phonon processes, after a fit of force constants to given forces (5 atoms, 2,601 three-phonon q-points): 2.6 min on 16 vCPUs (AMD EPYC).", "Together these used 87 vCPU-hours."]}}